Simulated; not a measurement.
{"molecule": "MoF6", "what": "How molybdenum hexafluoride ionises, takes up an electron and breaks into ions, in the gas", "formula": "F6Mo", "about": "Each species is calculated as one molecule in vacuum, in its lowest form found. Molecules are chosen to fill series, and some have never been made.", "series": ["The ions of MF6, in the gas", "The ions of MoF5X, in the gas", "The ions of MoX6, in the gas", "The ions of MoH₆₋ₙFₙ, in the gas", "The ions of MoMe₆₋ₙFₙ, in the gas", "The ions of MoFₙ, in the gas", "The ions of MoF₆₋ₙClₙ, in the gas", "Ions by the loss of F from MF6, in the gas", "Ions by the loss of F from MoF5X, in the gas", "Ions by the loss of X from MoF5X, in the gas", "Ions by the loss of X from MoX6, in the gas", "Ions by the loss of F from MoH₆₋ₙFₙ, in the gas", "Ions by the loss of F from MoFₙ, in the gas", "Ions by the loss of F from MoF₆₋ₙClₙ, in the gas"], "method": {"program": "PySCF 2.15.1, with density fitting. Our own code converges most of its orbitals, by direct minimisation, moves the atoms, and does some of its sums in a faster order.", "structures": "Relaxed in ωB97X-D3(BJ) and def2-TZVP (def2-SVP on C and H past 12 atoms), with core potentials beyond Kr, and with diffuse s and p functions for an anion. Differences of its forces gave the harmonic vibrations. Hirshfeld's charges and spins rest on spherical, spin-restricted Hartree–Fock atoms in their ground configurations, with fractional fillings.", "search": "A neutral's shapes, conformers and spins were searched with the learned potential OrbMol-v2, and then with DFT. Each ion was relaxed in its likely spins, first in def2-SVP, from the neutral's structure, from forms that the potential proposed and, with up to 8 atoms, from stretched and bent ones. It's the lowest form that any start reached, even if its bonds changed. Other isomers weren't searched for, and may lie lower.", "energies": "Differences of single points on those structures, with all electrons and scalar relativity (X2C), in x2c-TZVPPall with diffuse s, p and d functions (on H, x2c-TZVPall with a diffuse s). Each electronic state is the lowest found in ωB97X-D3(BJ), and the other methods start from it. Open shells are unrestricted, and so is a singlet where that was found to lower it. The main method is ωB97M-V, whose VV10 term is added after convergence, and B2GP-PLYP is a double hybrid. Each species has the spin that is lowest in ωB97M-V, unless all three other functionals put another lower. PBE0, and r²SCAN more so, tend to spread a hole or an extra electron too widely, which makes such ions too stable. An anion counts only if it holds its electron, in ωB97M-V and at its own structure, since the energy of one that doesn't depends on the basis.", "CCSD(T)": "On BHandHLYP's determinant of the same state, in x2c-QZVPPall with diffuse s to f functions (on H, x2c-TZVPPall with diffuse s and p). The empty orbitals are cut to the natural ones with fillings over about 10⁻⁴, and MP2 adds the rest. The valence is correlated, with the outer core of groups 1 to 12 and the filled d shell of groups 13 and 14. It isn't extrapolated to a complete basis.", "shared_terms": "Every method's value includes the same spin–orbit shift, from two-component X2C with Boettger's screening, in a split-valence basis, with 30% exact and 70% non-collinear Slater exchange, whose spin part is scaled where a transition metal's spin would otherwise change. In tests that scaling itself lowered a state by up to 0.14 eV (2% of an ionisation energy), and which states had it isn't recorded. The shift can also miss much of a degenerate level's lowering, which matters most in small radicals of heavy metals. Adiabatic values and thresholds are for 0 K, with the same unscaled zero-point energies. Vertical ones have none. An affinity is positive where the anion lies below the neutral.", "neutrals_whose_search_was_refined_in_PBE0-D3(BJ)_in_dft": ["MoF6", "MoF5"]}, "checks_against_measurements": ["On 24 measured vertical ionisation energies of transition metals' compounds (d⁰ and d¹⁰ halides and oxides, metallocenes and two carbonyls), ωB97M-V is off by a mean of 0.22 eV (2.3%), which passes the limit of 5% that was set beforehand, as do its trends. It had no case like this one, so this counts as unchecked.", "On 23 measured adiabatic ionisation energies of transition metals' compounds (small oxides, carbonyls, Cp compounds and three monofluorides), ωB97M-V is off by a mean of 0.22 eV (2.9%), which passes the limit of 5% that was set beforehand, as do its trends. It had no case like this one, so this counts as unchecked.", "On 36 measured adiabatic electron affinities of transition metals' compounds (mostly oxides and carbonyls, with only two halides), ωB97M-V is off by a mean of 0.20 eV (9.8%), which passes the limit of 12% that was set beforehand, as do its trends. It had no case like this one, so this counts as unchecked.", "On 14 measured vertical detachment energies (two thirds of them of metal halides' closed-shell anions), ωB97M-V is off by a mean of 0.13 eV (2.7%), but that is too few to judge. It gave no value for 1 more. Its mean signed error is -2.0%, and its largest is 0.22 eV. Its differences between related molecules are 17% off, and 5 of the 5 that are clearly not zero have the right sign. The other methods' mean errors are PBE0-D3(BJ) 11.1% on 14, r²SCAN-D4 15.0% on 14, B2GP-PLYP-D3(BJ) 5.4% on 14, CCSD(T) 1.2% on 14.", "On 16 measured thresholds of dissociative ionisation (of halomethanes, three hydrides and three carbonyls), ωB97M-V is off by a mean of 0.25 eV (2.1%), which passes the limit of 3% that was set beforehand, as do its trends. It had no case like this one, so this counts as unchecked.", "Vertical affinities and the other thresholds have no check of their own."], "check_of_the_search": "120 of these molecules, of up to 25 atoms, were drawn at random and calculated again from other starts, with twice the search. Of 63 main-group ones, 59 kept their ionisation energies and adiabatic affinity within 0.05 eV (about 0.5% of an ionisation energy), and in 1 a value changed by over 0.2 eV or only one search found the ion. Of 57 with a transition metal, 54 kept their ionisation energies and adiabatic affinity within 0.05 eV (about 0.5% of an ionisation energy), and in none a value changed by over 0.2 eV or only one search found the ion.", "check_in_a_second_code": "Psi4 1.11 repeated ωB97M-V's single points for 56 small molecules drawn at random, from its own first guess and with no search for the electronic state. Of 99 adiabatic ionisation energies and affinities, 88 agree within 0.02 eV (about 0.2% of an ionisation energy, or 1% of an affinity), and 9 differ by over 0.1 eV. In 8 of those Psi4's total energies are the higher, as they would be if it stopped in a higher state. The median difference is 0.3 meV. ", "doubts": ["Some of these results are doubtful; see the notes after them."], "ionisation": {"vertical_ionisation_energy": {"eV": {"ωB97M-V": 15.48, "PBE0-D3(BJ)": 14.97, "r²SCAN-D4": 14.32, "B2GP-PLYP-D3(BJ)": 15.65, "CCSD(T)": 15.49}, "agreement": "They agree on its sign, and span 1.33 eV (9% of ωB97M-V's).", "of_which_eV": {"spin–orbit": 0.0}}, "adiabatic_ionisation_energy": {"eV": {"ωB97M-V": 13.52, "PBE0-D3(BJ)": 13.46, "r²SCAN-D4": 13.54, "B2GP-PLYP-D3(BJ)": 13.52, "CCSD(T)": 13.58}, "agreement": "They agree on its sign, and span 0.12 eV (1% of ωB97M-V's).", "of_which_eV": {"zero-point": -0.02, "spin–orbit": 0.0}}, "the_ion's_relaxation_from_the_neutral's_structure_in_ωB97M-V_eV": -1.93, "the_orbital_that_is_emptied_in_ωB97M-V": {"percent_on": {"F 2p": 100}, "rms_radius_Å": 1.7, "without_that_electron_it_is_a": "doublet"}}, "attachment": {"vertical_electron_affinity": {"eV": {"ωB97M-V": 3.69, "PBE0-D3(BJ)": 3.49, "r²SCAN-D4": 2.95, "B2GP-PLYP-D3(BJ)": 3.41, "CCSD(T)": 3.6}, "agreement": "They agree on its sign, and span 0.74 eV (20% of ωB97M-V's).", "of_which_eV": {"spin–orbit": 0.05}}, "adiabatic_electron_affinity": {"eV": {"ωB97M-V": 4.24, "PBE0-D3(BJ)": 4.0, "r²SCAN-D4": 3.59, "B2GP-PLYP-D3(BJ)": 3.99, "CCSD(T)": 4.15}, "agreement": "They agree on its sign, and span 0.65 eV (15% of ωB97M-V's).", "of_which_eV": {"zero-point": 0.07, "spin–orbit": 0.03}}, "anion's_vertical_detachment_energy": {"eV": {"ωB97M-V": 4.71, "PBE0-D3(BJ)": 4.45, "r²SCAN-D4": 3.84, "B2GP-PLYP-D3(BJ)": 4.29, "CCSD(T)": 4.54}, "agreement": "They agree on its sign, and span 0.87 eV (18% of ωB97M-V's).", "of_which_eV": {"spin–orbit": 0.03}}, "the_ion's_relaxation_from_the_neutral's_structure_in_ωB97M-V_eV": -0.51, "the_extra_electron's_orbital_in_the_relaxed_anion_in_ωB97M-V": {"percent_on": {"Mo 4d": 62, "F 2p": 31, "beyond the free atoms' filled and partly filled shells": 7}, "rms_radius_Å": 1.3, "without_that_electron_it_is_a": "singlet"}}, "breaking": {"a_threshold_is": "The least energy that an electron has to bring, for two parts at rest in their lowest forms. An ion can appear later than that, since no barrier or rate of breaking is calculated, and attachment happens only at the molecule's resonances, which aren't calculated either. A negative threshold means that the step gives out energy. To break a bond into neutrals or an ion pair, an electron usually has to excite the molecule first, which can take several eV more than the energy given. Only the breaks that are listed were calculated, and another, such as one within a ligand or the loss of H2 or HX, may need less.", "breaks": [{"parts": [{"species": "MoF5", "name": "molybdenum pentafluoride", "spins": {"MoF5": "doublet", "MoF5⁺": "singlet", "MoF5⁻": "triplet"}, "in_ωB97M-V_eV": {"adiabatic ionisation energy": 10.23, "adiabatic electron affinity": 3.35}}, {"species": "F", "name": "fluorine atom", "spins": {"F": "doublet", "F⁺": "triplet", "F⁻": "singlet"}, "in_ωB97M-V_eV": {"adiabatic ionisation energy": 17.43, "adiabatic electron affinity": 3.34}}], "thresholds": [{"bond dissociation energy at 0 K": "MoF6 → MoF5 + F", "eV": {"ωB97M-V": 3.54, "PBE0-D3(BJ)": 3.6, "r²SCAN-D4": 4.17, "B2GP-PLYP-D3(BJ)": 3.77, "CCSD(T)": 3.7}, "agreement": "They agree on its sign, and span 0.63 eV (18% of ωB97M-V's).", "of_which_eV": {"zero-point": -0.1, "spin–orbit": -0.02}}, {"dissociative ionisation": "e⁻ + MoF6 → MoF5⁺ + F + 2 e⁻", "eV": {"ωB97M-V": 13.77, "PBE0-D3(BJ)": 13.67, "r²SCAN-D4": 13.84, "B2GP-PLYP-D3(BJ)": 13.74, "CCSD(T)": 13.8}, "agreement": "They agree on its sign, and span 0.17 eV (1% of ωB97M-V's).", "of_which_eV": {"zero-point": -0.05, "spin–orbit": 0.0}, "dissociation_energy_of_MoF6⁺_into_these_in_ωB97M-V_eV": 0.25}, {"dissociative ionisation": "e⁻ + MoF6 → MoF5 + F⁺ + 2 e⁻", "eV": {"ωB97M-V": 20.97, "PBE0-D3(BJ)": 21.03, "r²SCAN-D4": 21.69, "B2GP-PLYP-D3(BJ)": 21.13, "CCSD(T)": 21.03}, "agreement": "They agree on its sign, and span 0.72 eV (3% of ωB97M-V's).", "of_which_eV": {"zero-point": -0.1, "spin–orbit": -0.02}, "dissociation_energy_of_MoF6⁺_into_these_in_ωB97M-V_eV": 7.45}, {"dissociative attachment": "e⁻ + MoF6 → MoF5⁻ + F", "eV": {"ωB97M-V": 0.19, "PBE0-D3(BJ)": 0.43, "r²SCAN-D4": 1.28, "B2GP-PLYP-D3(BJ)": 0.52, "CCSD(T)": 0.34}, "agreement": "They agree on its sign, and span 1.09 eV (574% of ωB97M-V's).", "of_which_eV": {"zero-point": -0.13, "spin–orbit": -0.01}, "dissociation_energy_of_MoF6⁻_into_these_in_ωB97M-V_eV": 4.44}, {"dissociative attachment": "e⁻ + MoF6 → MoF5 + F⁻", "eV": {"ωB97M-V": 0.21, "PBE0-D3(BJ)": 0.38, "r²SCAN-D4": 0.88, "B2GP-PLYP-D3(BJ)": 0.41, "CCSD(T)": 0.36}, "agreement": "They agree on its sign, and span 0.67 eV (319% of ωB97M-V's).", "of_which_eV": {"zero-point": -0.1, "spin–orbit": -0.01}, "dissociation_energy_of_MoF6⁻_into_these_in_ωB97M-V_eV": 4.45}, {"ion pair": "e⁻ + MoF6 → MoF5⁺ + F⁻ + e⁻", "eV": {"ωB97M-V": 10.44, "PBE0-D3(BJ)": 10.45, "r²SCAN-D4": 10.56, "B2GP-PLYP-D3(BJ)": 10.38, "CCSD(T)": 10.46}, "agreement": "They agree on its sign, and span 0.18 eV (2% of ωB97M-V's).", "of_which_eV": {"zero-point": -0.05, "spin–orbit": 0.0}}]}], "notes": ["In ωB97M-V the lowest dissociative ionisation here is e⁻ + MoF6 → MoF5⁺ + F + 2 e⁻, at 13.77 eV. It's the lowest in the other methods too.", "In ωB97M-V the lowest dissociative attachment here is e⁻ + MoF6 → MoF5⁻ + F, at 0.19 eV. Another is lower in PBE0-D3(BJ), r²SCAN-D4 and B2GP-PLYP-D3(BJ)."]}, "structures": [{"species": "MoF6", "spin": "singlet", "in_ωB97X-D3(BJ)": {"parts": [{"part": "Mo", "count": 1, "Hirshfeld_charge_e": 1.15}, {"part": "F", "count": 6, "distances_Å": {"Mo–F": 1.817}, "Hirshfeld_charge_e": -0.19}], "angles_degrees": {"F–Mo–F": [90, 180]}, "zero_point_energy_eV": 0.403, "harmonic_wavenumbers_cm⁻¹": "122 126 131 263 265 269 318 320 321 662 663 753 753 754 774", "atoms_Å": "Mo 0.000 0.000 0.000; F -1.235 -1.276 -0.384; F 1.203 -0.845 -1.068; F 1.235 1.276 0.383; F -1.204 0.845 1.067; F 0.571 -0.980 1.419; F -0.572 0.979 -1.420"}}, {"species": "MoF6⁺", "spin": "doublet", "⟨S²⟩_in_ωB97M-V": 0.75, "starts_relaxed": {"by the learned potential": 16, "by DFT": 6}, "in_ωB97X-D3(BJ)": {"parts": [{"part": "Mo", "count": 1, "Hirshfeld_charge_e": 1.29, "Hirshfeld_spin": 0.01}, {"part": "F", "count": 1, "distances_Å": {"Mo–F": 2.598}, "Hirshfeld_charge_e": 0.15, "Hirshfeld_spin": 0.99}, {"part": "F", "count": 4, "distances_Å": {"Mo–F": 1.776}, "Hirshfeld_charge_e": -0.1, "Hirshfeld_spin": 0.0}, {"part": "F", "count": 1, "distances_Å": {"Mo–F": 1.744}, "Hirshfeld_charge_e": -0.04, "Hirshfeld_spin": 0.0}], "angles_degrees": {"F–Mo–F": [73, 78, 86, 87, 102, 107, 145, 156, 180]}, "zero_point_energy_eV": 0.383, "harmonic_wavenumbers_cm⁻¹": "86 113 116 145 220 245 255 272 284 379 717 820 824 827 871", "atoms_Å": "Mo 0.000 0.000 0.000; F -1.692 -1.902 -0.517; F 0.834 -1.174 -1.039; F 1.137 1.275 0.353; F -1.520 0.404 0.824; F 0.294 -1.137 1.337; F -0.777 0.597 -1.486"}}, {"species": "MoF6⁻", "spin": "doublet", "⟨S²⟩_in_ωB97M-V": 0.75, "starts_relaxed": {"by the learned potential": 16, "by DFT": 5}, "in_ωB97X-D3(BJ)": {"parts": [{"part": "Mo", "count": 1, "Hirshfeld_charge_e": 0.87, "Hirshfeld_spin": 0.8}, {"part": "F", "count": 4, "distances_Å": {"Mo–F": 1.901}, "Hirshfeld_charge_e": -0.33, "Hirshfeld_spin": 0.06}, {"part": "F", "count": 2, "distances_Å": {"Mo–F": 1.85}, "Hirshfeld_charge_e": -0.27, "Hirshfeld_spin": -0.01}], "angles_degrees": {"F–Mo–F": [90, 180]}, "zero_point_energy_eV": 0.333, "harmonic_wavenumbers_cm⁻¹": "89 94 113 163 165 229 230 274 276 564 568 628 628 669 690", "atoms_Å": "Mo 0.000 0.000 0.000; F -0.689 0.469 1.709; F 1.754 0.437 0.587; F 0.689 -0.468 -1.709; F 0.231 -1.743 0.575; F -0.231 1.744 -0.573; F -1.754 -0.440 -0.588"}}], "notes_on_the_results": {"doubts": ["CCSD(T) is unsure, since its triples move it by 1.05 eV for e⁻ + MoF6 → MoF5⁻ + F (and over 0.6 eV for the vertical electron affinity, the anion's vertical detachment energy and 2 more thresholds).", "In the reference determinant of B2GP-PLYP-D3(BJ), MoF6⁺ at the neutral's structure is a mixture of spins (⟨S²⟩ is 0.90, against 0.75 for a pure doublet), which makes B2GP-PLYP-D3(BJ) less sure."]}, "run_times": ["ωB97X-D3(BJ) relaxations of a neutral species, with its vibrations, and its single points in four functionals and with spin–orbit coupling, and its ions at that structure, its Hartree–Fock orbitals and its dipole in small fields, in PySCF (7 atoms): 688 s on 8 vCPUs (Intel Xeon).", "CCSD(T) in a quadruple-zeta basis, in PySCF, 12 runs (6 to 7 atoms): 188 to 4,336 s each on 32 vCPUs (AMD EPYC, Intel Xeon).", "search over the ions' shapes, conformers and spins, with the learned potential OrbMol-v2, 2 runs (6 to 7 atoms): 24 to 26 s each on 4 vCPUs (AMD EPYC).", "ωB97X-D3(BJ) relaxations of a cation, with its vibrations, and its single points in four functionals and with spin–orbit coupling, in PySCF (7 atoms): 1,144 s on 8 vCPUs (AMD EPYC).", "ωB97X-D3(BJ) relaxations of an anion, with its vibrations, and its single points in four functionals and with spin–orbit coupling, in PySCF (7 atoms): 1,070 s on 8 vCPUs (AMD EPYC).", "ωB97X-D3(BJ) relaxations of a neutral species, with its vibrations, and its single points in four functionals and with spin–orbit coupling, and its ions at that structure, its Hartree–Fock orbitals and its dipole in small fields, in PySCF, 2 runs (1 to 6 atoms): 14 to 925 s each on 4 vCPUs (AMD EPYC).", "ωB97X-D3(BJ) relaxations of a cation, with its vibrations, and its single points in four functionals and with spin–orbit coupling, in PySCF, 2 runs (1 to 6 atoms): 10 to 471 s each on 4 vCPUs (AMD EPYC).", "ωB97X-D3(BJ) relaxations of an anion, with its vibrations, and its single points in four functionals and with spin–orbit coupling, in PySCF, 2 runs (1 to 6 atoms): 13 to 2,392 s each on 4 vCPUs (AMD EPYC).", "CCSD(T) in a quadruple-zeta basis, in PySCF, 3 runs (1 atoms): 7 to 8 s each on 4 vCPUs (AMD EPYC)."]}